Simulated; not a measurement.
{"formula": "SnI4", "space_group": "P-43m", "property": "Mössbauer parameters", "of": {"nucleus": "119Sn"}, "method": {"name": "r²SCAN+rVV10", "program": "dft", "known_error": "In our tests its isomer shifts missed 27 measured ones by 0.12 mm/s on average, and its splittings were typically a quarter off, and too large for tin(II)."}, "notes": ["The parameters are for atoms at rest. Velocities are for the γ ray of 23.87 keV.", "The isomer shift is against CaSnO₃ or SnO₂, from the density at the nucleus by a straight line that is fitted to the measured shifts of 27 sites. How well it ranks similar crystals hasn't been tested.", "The values leave out spin–orbit coupling.", "The remaining notes are on the crystal's structure and ground state.", "A real form can lie above another if it is made at high pressure or temperature. DFT can also misrank two forms, as r²SCAN puts rutile above anatase, and hcp Co above bcc.", "With spin–orbit coupling a gap in r²SCAN+rVV10 is usually too narrow, so it needn't be nearer the real one than the gap without."], "caution": "The crystal's structure or ground state is in some doubt; see the notes after the results.", "structure": {"cell": {"a": 6.084}, "sites": [["Sn", "1a", 0, 0, 0], ["I", "4e", 0.2549, 0.2549, 0.2549]], "relaxed_in": "r²SCAN+rVV10", "starting_structure": "a calculated one from the Materials Project"}, "values": {"sites": {"Sn": {"isomer_shift_mm_per_s": 1.55, "quadrupole_splitting_mm_per_s": 0}}}, "ground_state": {"method": "r²SCAN+rVV10", "program": "dft", "energy_above_hull_meV_per_atom": 31, "magnetic_order": "none"}, "notes_on_the_results": {"notes": ["By Löwdin's projections, Sn's valence shell holds 1.29 s and 2.07 p electrons. These counts move charge from anions to cations, so they compare only between sites with like neighbours, and to about 0.03 electron. In a few test crystals an s electron was worth about +3.6 mm/s of shift, and a p electron −0.4.", "The remaining notes are on the crystal's structure and ground state.", "The crystal lies 31 meV per atom above another structure of this formula, a measured one (COD 2310817) in space group Pa-3.", "In our tests on crystals of molecules, so narrow a gap in r²SCAN+rVV10 was typically 25 to 40% narrower than HSE06's, which may itself be too narrow."]}, "run_times": {"this_property": ["r²SCAN+rVV10 single point with electric field gradients (5 atoms, 256 k-points): 10 s on 4 vCPUs (Intel Xeon).", "r²SCAN+rVV10 single point (5 atoms, 256 k-points): 23 s on 4 vCPUs (Intel Xeon).", "Together these used 2.2 vCPU-minutes."]}}